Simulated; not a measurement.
{"material": "amorphous Si₈₄Ca₁₆ oxide", "family": "silicate glasses and oxynitrides", "design": {"base": "Si", "second": "Ca", "second_percent": 16, "third": null, "third_percent": 0, "fourth": null, "fourth_percent": 0, "nitrogen": 0}, "nominal_atomic_percent": {"Ca": 5.63, "O": 64.79, "Si": 29.58}, "method": "One cell of this glass, which learned potentials quenched from the melt and DFT then relaxed. One cell's values scatter about the glass's. Springs kept the hot anions from pairing. So fast a quench leaves more disorder than a real glass has, and the composition may really crystallise or unmix. VASP then calculated the cells in r²SCAN+rVV10 at one k-point, without spin. A cell counts as relaxed if no force is over 0.15 eV/Å. A learned potential proposes how the ions follow a strain or a field, and directions in which it slides are pinned. That can leave one cell's modulus a fifth too high. The moduli are Voigt's averages, an upper bound. Neighbours are counted within 1.32 times the cation's usual distance to its three nearest anions, and their means are over the cations. The mean bond length averages each kind of bond's median. The formation energy is from the elements' crystals and molecules, whose runs had their own cutoff and k-meshes, with no correction. The electrons' responses are plain r²SCAN's. The spectrum is of independent electrons on a finer mesh, with the empty bands raised by HSE06's shift. Tauc's line is fitted where α is 30,000 to 200,000 per cm, and no gap is given where it ends well below the cells' lowest transitions. The index is at 633 nm, from ε∞ in a finite field, with that spectrum's dispersion.", "check_against_measurements": {"summary": "Against measurements on dense films and bulk glasses of oxides and oxynitrides, this method's mean error, and its root-mean-square error in a change, were: density 1% low and 5% (45 cases); Young's modulus 18% low and 21% (29 cases); index 1% high and 3% (34 cases); dielectric constant κ 3% low and 37% (76 cases); Tauc gap 13% low and 23% (31 cases, and 1 with no value). Over amorphous materials of all sorts, they were 1% high and 2% for 50 bond lengths, and 1% high and 13% for 53 coordination numbers. No formation energy or thermal conductivity was compared.", "properties": {"density": {"bar": "met", "least_change_taken_as_resolved": "12%"}, "Young's modulus": {"bar": "missed, with an error in a change of 21% (23% among films), against a bar of 11% and 64% for predicting no change", "least_change_taken_as_resolved": "26%"}, "refractive index": {"bar": "missed, with an error in a change of 4.1% among films, against a bar of 3.5% and 19% for predicting no change", "least_change_taken_as_resolved": "7%"}, "dielectric constant κ": {"bar": "missed, with an error in a change of 37% (45% among films), against a bar of 15% and 90% for predicting no change", "least_change_taken_as_resolved": "57%"}, "Tauc gap": {"bar": "missed, with an error in a change of 23%, against a bar of 9% and 39% for predicting no change", "least_change_taken_as_resolved": "26%"}, "mean bond length": {"bar": "missed, with an error in a change of 2.7% among films, against a bar of 2% and 22% for predicting no change", "least_change_taken_as_resolved": "4%"}, "mean coordination number": {"bar": "missed, with an error in a change of 13% (15% among films), against a bar of 10% and 69% for predicting no change", "least_change_taken_as_resolved": "17%"}}}, "atoms_in_the_cell": {"Ca": 6, "O": 64, "Si": 29}, "density_g_per_cm3": 2.348, "youngs_modulus_gpa": 64.0, "mean_coordination": 4.171, "mean_bond_length_angstrom": 1.763, "formation_energy_ev_per_atom": -3.049, "bulk_modulus_gpa": 39.329, "shear_modulus_gpa": 26.042, "failures": [], "structure_from_the_learned_potential": {"cubic_cell_side_angstrom": 11.395, "positions_angstrom": {"Ca": [[2.429, 7.386, 9.192], [9.92, 11.375, 1.469], [6.947, 1.017, 3.123], [5.58, 6.052, 9.303], [3.279, 5.392, 0.398], [1.383, 9.563, 7.127]], "O": [[5.507, 5.918, 0.21], [8.443, 9.268, 7.395], [10.36, 5.739, 10.714], [1.481, 6.497, 10.978], [10.832, 8.265, 11.239], [7.401, 4.111, 1.037], [2.565, 1.057, 4.916], [0.806, 9.135, 9.204], [5.874, 2.025, 1.253], [8.424, 1.634, 1.412], [2.802, 0.173, 7.405], [5.325, 3.56, 9.478], [1.998, 9.811, 2.88], [7.389, 8.091, 3.717], [5.018, 10.46, 10.403], [0.617, 9.801, 5.214], [9.583, 6.834, 3.602], [2.75, 2.387, 9.141], [4.472, 9.138, 2.969], [4.001, 3.434, 7.307], [10.113, 11.287, 6.991], [0.196, 1.657, 5.756], [9.067, 7.348, 8.97], [7.714, 5.701, 10.391], [11.334, 10.84, 11.301], [6.268, 10.281, 4.41], [7.733, 2.717, 4.083], [7.391, 5.429, 3.973], [1.314, 2.793, 3.623], [8.617, 4.314, 6.011], [2.451, 4.955, 2.72], [3.192, 9.509, 0.555], [4.622, 8.08, 9.231], [4.541, 5.835, 6.62], [8.813, 10.071, 4.992], [5.024, 0.869, 6.183], [11.213, 6.54, 1.641], [2.578, 11.323, 9.973], [3.783, 0.636, 0.839], [0.823, 6.919, 3.894], [3.434, 3.958, 4.892], [9.611, 9.859, 9.646], [7.437, 2.334, 10.477], [5.948, 1.186, 8.625], [9.41, 4.85, 8.481], [7.528, 0.251, 6.706], [3.8, 2.566, 2.701], [8.102, 10.483, 2.55], [5.063, 8.13, 5.482], [5.998, 3.954, 5.59], [0.318, 0.287, 3.43], [5.551, 10.191, 7.823], [7.07, 8.958, 9.607], [3.38, 5.144, 9.336], [2.74, 7.781, 6.951], [2.755, 7.392, 2.066], [7.765, 6.582, 1.603], [7.439, 3.238, 8.015], [3.261, 6.658, 4.555], [3.713, 10.236, 5.282], [3.626, 3.262, 0.195], [10.936, 9.036, 2.882], [0.623, 1.021, 8.345], [9.93, 2.493, 7.555]], "Si": [[2.27, 6.474, 3.338], [7.729, 9.66, 3.842], [8.741, 10.573, 6.517], [8.018, 6.686, 3.209], [7.465, 4.046, 4.855], [9.173, 5.905, 9.664], [0.61, 10.029, 3.678], [4.23, 2.184, 1.149], [3.531, 0.297, 5.941], [8.56, 8.876, 8.958], [3.629, 10.865, 11.134], [10.947, 7.38, 2.979], [11.12, 9.607, 10.334], [11.388, 6.778, 0.05], [6.038, 0.255, 7.32], [6.563, 2.562, 9.166], [2.193, 0.931, 8.768], [1.047, 1.403, 4.418], [7.357, 2.538, 0.69], [10.908, 1.289, 7.174], [3.761, 3.643, 8.915], [3.838, 7.17, 5.982], [8.882, 3.719, 7.475], [3.112, 8.997, 2.087], [2.77, 3.522, 3.492], [4.518, 4.288, 6.052], [4.892, 9.409, 4.519], [7.035, 5.595, 0.533], [5.527, 9.397, 9.272]]}}, "structure_relaxed_by_dft": {"cubic_cell_side_angstrom": 11.37, "positions_angstrom": {"Ca": [[2.396, 7.321, 9.137], [9.909, 11.363, 1.425], [6.934, 1.002, 3.11], [5.569, 6.065, 9.271], [3.275, 5.406, 0.409], [1.373, 9.537, 7.119]], "O": [[5.494, 5.941, 0.204], [8.422, 9.253, 7.407], [10.325, 5.722, 10.722], [1.474, 6.494, 10.958], [10.79, 8.25, 11.258], [7.355, 4.098, 1.026], [2.55, 1.051, 4.875], [0.755, 9.074, 9.173], [5.858, 1.997, 1.23], [8.408, 1.631, 1.413], [2.79, 0.184, 7.37], [5.329, 3.573, 9.477], [1.997, 9.803, 2.872], [7.372, 8.068, 3.686], [5.014, 10.451, 10.382], [0.633, 9.85, 5.21], [9.562, 6.784, 3.623], [2.755, 2.365, 9.152], [4.47, 9.099, 2.958], [3.992, 3.422, 7.323], [10.083, 11.263, 6.983], [0.179, 1.66, 5.731], [9.075, 7.35, 8.977], [7.694, 5.68, 10.354], [0.004, 10.811, 11.28], [6.27, 10.265, 4.38], [7.704, 2.701, 4.07], [7.338, 5.411, 3.949], [1.3, 2.799, 3.608], [8.603, 4.319, 5.977], [2.465, 4.943, 2.717], [3.19, 9.48, 0.55], [4.567, 8.072, 9.199], [4.529, 5.82, 6.625], [8.804, 10.014, 4.991], [5.007, 0.876, 6.14], [11.212, 6.507, 1.669], [2.566, 11.254, 9.919], [3.741, 0.645, 0.817], [0.835, 6.88, 3.929], [3.416, 3.935, 4.903], [9.555, 9.856, 9.694], [7.44, 2.322, 10.441], [5.931, 1.205, 8.587], [9.415, 4.868, 8.443], [7.506, 0.249, 6.676], [3.796, 2.557, 2.692], [8.124, 10.46, 2.537], [5.087, 8.119, 5.489], [5.984, 3.938, 5.594], [0.299, 0.295, 3.392], [5.525, 10.175, 7.799], [7.023, 8.898, 9.585], [3.373, 5.142, 9.339], [2.727, 7.768, 6.913], [2.729, 7.375, 2.059], [7.78, 6.561, 1.586], [7.427, 3.27, 7.995], [3.302, 6.652, 4.529], [3.712, 10.209, 5.251], [3.642, 3.28, 0.183], [10.918, 8.991, 2.909], [0.618, 1.026, 8.32], [9.907, 2.499, 7.54]], "Si": [[2.278, 6.455, 3.341], [7.732, 9.632, 3.821], [8.719, 10.542, 6.506], [8.003, 6.657, 3.198], [7.438, 4.036, 4.839], [9.16, 5.896, 9.647], [0.607, 10.02, 3.666], [4.216, 2.181, 1.136], [3.514, 0.295, 5.905], [8.531, 8.865, 8.971], [3.608, 10.833, 11.099], [10.932, 7.338, 3.011], [11.09, 9.577, 10.33], [11.359, 6.762, 0.078], [6.013, 0.265, 7.286], [6.558, 2.574, 9.137], [2.186, 0.923, 8.746], [1.027, 1.403, 4.392], [7.34, 2.525, 0.679], [10.877, 1.29, 7.153], [3.756, 3.633, 8.937], [3.85, 7.159, 5.968], [8.871, 3.732, 7.445], [3.105, 8.975, 2.08], [2.766, 3.51, 3.492], [4.504, 4.267, 6.061], [4.901, 9.385, 4.503], [7.019, 5.59, 0.521], [5.491, 9.378, 9.247]]}}, "run_times": ["melt and quench on the learned potential PET-MAD-S 1.6 (with VASP's single points, to correct its pressure), 6 runs (99 to 102 atoms): 6,671 to 8,166 s each on 4 vCPUs (AMD EPYC).", "r²SCAN+rVV10 relaxation in VASP, 6 runs (99 to 102 atoms): 306 to 2,117 s each on 16 vCPUs (AMD EPYC, Intel Xeon).", "r²SCAN response to a field in VASP, 4 runs (99 to 102 atoms): 1,452 to 2,694 s each on 16 vCPUs (AMD EPYC).", "r²SCAN response to a field in VASP (again, by damped steps, as the Born charges had missed their sum rule), 2 runs (102 atoms): 1,353 to 2,665 s each on 16 vCPUs (AMD EPYC, Intel Xeon).", "r²SCAN+rVV10 force constants in VASP, 4 runs (99 to 102 atoms): 508 to 914 s each on 16 vCPUs (AMD EPYC, Intel Xeon).", "r²SCAN+rVV10 elastic constants in VASP, 6 runs (99 to 102 atoms): 702 to 1,412 s each on 16 vCPUs (AMD EPYC, Intel Xeon).", "HSE06 levels in VASP, 4 runs (99 to 102 atoms): 134 to 190 s each on 16 vCPUs (AMD EPYC, Intel Xeon).", "r²SCAN optical spectrum in VASP, 4 runs (99 to 102 atoms): 613 to 1,272 s each on 16 vCPUs (AMD EPYC)."]}